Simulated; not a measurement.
{"formula": "NiPdGe", "space_group": "P4/nmm", "property": "a calculation that gave no result", "of": {"calculation": "a search for hops corrected by DFT", "settings": {"ion": "Ge", "by": "interstitial", "directions": 3}}, "method": {"name": "a search for hops corrected by DFT, for the crystal as relaxed in r²SCAN", "program": "UPET 0.3.1, and the DFT code"}, "caution": "The crystal's structure or ground state is in some doubt; see the notes after the results.", "structure": {"origin_choice": 2, "cell": {"a": 3.609, "c": 6.214}, "sites": [["Ni", "2a", 0.75, 0.25, 0], ["Pd", "2c", 0.25, 0.25, 0.3604], ["Ge", "2c", 0.25, 0.25, 0.7561]], "relaxed_in": "r²SCAN", "starting_structure": "a calculated one from the Materials Project"}, "ground_state": {"method": "r²SCAN", "program": "dft", "energy_above_hull_meV_per_atom": 0, "magnetic_order": "none"}, "notes_on_the_results": {"notes": ["No barrier is given for interstitial Ge in all three directions, since DFT didn't settle the saddle in 10 steps from the learned potential's structure. The search ran in the learned potential PET-MAD, in a supercell of 48 atoms that repeats every 9.5 Å, with the crystal's lattice held. The interstitial is neutral, since the crystal is a metal. As the potential relaxes it, without DFT, the interstitial can rest in several forms. Form A is at (0.25, 0.75, 0.45), with 4 Pd at 2.37 to 2.41 Å, 4 Ge at 2.45 to 2.70 Å and 1 Ni at 2.52 Å. Form B, which is 0.20 eV higher, is at (0.23, 0.25, 0.24), with 4 Ni at 2.31 to 2.47 Å, 1 Pd at 2.31 Å and 4 Ge at 2.52 to 2.84 Å (1 atom of Pd has moved 1.7 Å). Form C, which is 0.48 eV higher, is a pair of Ge atoms 2.34 Å apart that share one Ge site. Energies are counted from the interstitial's lowest form, and the potential's values, with the same correction for the cell's size, are in brackets. Those values, all of the potential's other figures below and the lengths of the hops come from structures that the potential relaxed and DFT didn't. The interstitial's hops calculated in r²SCAN are one from form B to form C, in which 2 atoms move together, by 3.98 and 1.20 Å, with its saddle at 1.90 eV (1.65); one from form B to form B, in which 2 atoms move together, by 3.02 and 2.41 Å, at 1.90 eV (1.65); one from form B to form C, in which 3 atoms move together, by 3.82, 2.42 and 1.21 Å, at 1.90 eV (1.65); one from form C to form C, in which 3 atoms move, but not in step, by 4.05, 1.21 and 1.20 Å, at 1.91 eV (1.65); one from form B to form C, in which 3 atoms move, but not in step, by 3.02, 2.45 and 1.20 Å, at 1.91 eV (1.65); one from form A to form B, of 4.57 Å, at 1.91 eV (1.64); one from form B to form C, in which 3 atoms move, but not in step, by 3.46, 3.02 and 1.20 Å, at 1.92 eV (1.65); one from form C to form C, in which 3 atoms move, but not in step, by 3.72, 1.20 and 1.20 Å, at 2.19 eV (1.65). DFT's steps broke off before they had settled the saddle at 2.19 eV, so that energy is only the last step's, and is no result. The potential's own energies, on structures that it relaxed and DFT didn't, give 1.64 eV. Taken as they stand, DFT's give a path in all three directions at 1.90 eV, which includes −0.07 eV for the cell's size, from structures that the potential relaxed and DFT didn't. That figure comes from a run that broke down, so it is no result. The path also needs 2 other kinds of hop, with lower saddles, which only the potential calculated. As the potential relaxes it, form A has equivalent places 0.6 Å apart, which the search counts as one. No saddle was sought for the step between them, so if the path needs that step, the barrier may be higher. In the supercell the potential has 0.57 eV for the saddle that limits its own easiest path, and on the same structures, with no atom moved, a second potential, PET-OMat, has 0.94 eV.", "The remaining notes are on the crystal's structure and ground state.", "Learned potentials relaxed some other structures of this formula and put them higher, and DFT didn't calculate them, so one may still be lower."]}, "run_times": {"this_calculation": ["The learned potential PET-MAD, relaxations and nudged elastic bands for an interstitial's hops, then single points of the smaller cell in PET-OMat (49 atoms, at least 30 paths, minima and saddles relaxed again with 289 atoms): 4.0 h on 16 vCPUs (AMD EPYC).", "The learned potential PET-MAD, finite-difference Hessian to precondition DFT's steps, 9 runs (49 atoms): 27 to 37 s each on 4 vCPUs (AMD EPYC), summing to 4.9 min.", "r²SCAN single point, 51 runs (49 atoms, 96 k-points): 64 s to 7.0 min each on 16 vCPUs, summing to 2.2 h.", "Together these used 99 vCPU-hours."]}}